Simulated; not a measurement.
{"formula": "AuAmBr6", "space_group": "C2/m", "property": "electric field gradients and quadrupole couplings", "method": {"name": "r²SCAN+rVV10", "program": "dft", "known_error": "These runs use the DFT code's usual PAW data, as the ground state did."}, "notes": ["The gradients are for atoms at rest. Vzz is the tensor's principal value of largest size. A coupling is the size of eQVzz/h, for the isotope's tabulated quadrupole moment Q (Stone, IAEA, INDC(NDS)-0833, 2021). A site's number counts its element's sites in the structure's order.", "Spin–orbit coupling is left out, which can move the gradients at and beside Au and Am. In our tests it moved some heavy elements' by next to nothing, and Bi's in Bi₂Se₃ by over half.", "The gradients are those of the magnetic state, whose order, uneven filling of the orbitals or slight distortion can give a site a gradient or an asymmetry that the structure's symmetry forbids. Where it makes a site's atoms differ, the largest is given. An NQR line leaves out the hyperfine field of that order, which would split it.", "The remaining notes are on the crystal's structure and ground state.", "Nearly all the compounds of Am from which the hull is built are copies of like elements' compounds, so a missing competing phase is likelier than usual.", "A partly filled 5f shell has several states in r²SCAN, and a calculation can end in one that is up to 0.1 eV per atom above the lowest, with another gap and another ranking of the magnetic orders. In our tests against measurement, r²SCAN bound trivalent americium too weakly, by about 0.8 eV for each Am atom, and tetravalent by 0.4. So it can make americium divalent where it really isn't.", "The ground state's moments on americium are the spins alone, without the orbital moments that spin–orbit coupling brings. In trivalent americium, the usual kind, the orbital moment cancels the spin, so americium may really have no moment.", "r²SCAN puts the filled 5f levels of americium too high and the empty ones too low, so the real gap may be much wider than r²SCAN's, as it was by 1.5 to 2 eV in our tests of three dioxides.", "The ground state's two gaps alone don't show whether spin–orbit coupling has inverted the bands.", "With spin–orbit coupling a gap in r²SCAN+rVV10 is usually too narrow, unless the bands are inverted, so it needn't be nearer the real one than the gap without.", "r²SCAN+rVV10 can choose the wrong magnetic order, or give one to a crystal that really has none."], "caution": "The crystal's structure or ground state is in some doubt; see the notes after the results.", "values": {"sites": {"Au": {"Vzz_1e21_V_per_m2": -8.33, "asymmetry": 0.5, "Vzz_axis": "at 89° to its shortest bond (to Br)", "isotope": "197Au", "quadrupole_coupling_size_MHz": 110, "highest_NQR_line_MHz": 57.4}, "Am": {"Vzz_1e21_V_per_m2": null}, "Br1": {"Vzz_1e21_V_per_m2": 16.3, "asymmetry": 0.69, "isotope": "79Br", "quadrupole_coupling_size_MHz": 122, "highest_NQR_line_MHz": 65.5}, "Br2": {"Vzz_1e21_V_per_m2": 54.2, "asymmetry": 0.22, "isotope": "79Br", "quadrupole_coupling_size_MHz": 405, "highest_NQR_line_MHz": 204}}}, "structure": {"cell": {"a": 7.167, "b": 10.725, "c": 7.243, "beta": 113}, "sites": [["Au", "2a", 0, 0, 0], ["Am", "2d", 0, 0.5, 0.5], ["Br", "4i", 0.2729, 0, 0.7273], ["Br", "8j", 0.2029, 0.1711, 0.2192]], "relaxed_in": "r²SCAN+rVV10", "starting_structure": "a guess, made by putting other elements into a known structure and scaling its cell"}, "ground_state": {"method": "r²SCAN+rVV10", "program": "dft", "energy_above_hull_meV_per_atom": 78, "magnetic_order": "antiferromagnetic"}, "notes_on_the_results": {"notes": ["In 10²¹ V/m², Vzz comes out as +18.8 (asymmetry 0.45) at Am. That isn't given as a value, since the f shell may be partly filled, and this calculation can't be relied on for which of its orbitals are filled.", "By Löwdin's projections in the DFT code, Au's d orbitals hold 9.39 electrons, and dxy + dx²−y² − (dxz + dyz)/2 − dz² is −0.48, with z along the axis of Vzz. These counts move charge from anions to cations, so they compare only between sites with like neighbours, and to about 0.03 electron. A positive imbalance makes Vzz more positive, but uneven p orbitals, which aren't counted, often outweigh it.", "The gradient at Au is less sure than the known error says. Those of linear gold(I) were 11 to 38% too small, and those of square-planar gold(III) up to 1.9 mm/s off, most of all where the measured one is near zero.", "The remaining notes are on the crystal's structure and ground state.", "The crystal's relaxation moved far from the starting structure."]}, "run_times": {"this_property": ["r²SCAN+rVV10 single point with electric field gradients (16 atoms, 96 k-points, spin-polarised): 3.9 min on 4 vCPUs (Intel Xeon).", "r²SCAN+rVV10 single point (16 atoms, 96 k-points, spin-polarised): 88 s on 16 vCPUs (Intel Xeon).", "Together these used 39 vCPU-minutes."]}}